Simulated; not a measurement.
{"subject": "Segregation of Cl in place of Si to the coincidence interface of tetragonal WSi2(110) with Ti-terminated TiN(111)", "series": ["Guests in place of Si at the coincidence interface of tetragonal WSi2(110) with Ti-terminated TiN(111), in which the guest changes", "Cl in place of Si at the interfaces of WSi2 (C11b), in which the other material or the faces that meet changes"], "method": "Plane-wave PAW r²SCAN, at a cutoff of 510 eV, with no spin–orbit coupling, zero-point energy or entropy. The periodic cell has 135 sites and one guest for every 0.71 nm² of the interface, 9.0 Å from its images. Its size is fixed, and its second interface, whose atoms are held, is 13.6 Å away across the WSi2. The learned potential PET-MAD proposed forms at the interface from 63 starts. r²SCAN relaxed 7 of those forms, mostly the likeliest to be lowest. The perfect crystal, in a cell of 81 sites, was searched likewise. Throughout, the perfect crystal included, the guest replaces one Si atom. It may prefer another sort of site, which isn't compared here. A guest beside a vacancy wasn't tried, and a large one may lie lower there. Nor was it tried on the sites of the TiN or inside that, where it may lie lower. Relaxations ran to 0.015 eV/Å, looser than the program's default, on 6 k-points with a Gaussian smearing of 0.25 eV. Each energy is a single point on 35 k-points, at a smearing of 0.15 eV, with a search for lower electronic states, extrapolated to no smearing. In those the program solves a few k-points and interpolates to the rest, which isn't its default, and the search's trials take a coarser mesh. The other cells' meshes are about as dense. The other methods are such single points on r²SCAN's lowest structures, scaled to their own volume of WSi2: PBEsol (480 eV, lengths × 0.9988) and RPBE (480 eV, lengths × 1.011). Neighbours are an element's atoms up to 1.25 times as far as its nearest. A segregation energy is a form's energy less that of the guest's lowest form in the perfect crystal, so a negative one means that the interface binds it. The perfect crystal's lowest form was also relaxed in r²SCAN in a cell of 432 sites. That changes its lowest energy by +0.04 eV in r²SCAN, +0.04 eV in PBEsol and +0.04 eV in RPBE, and the segregation energies count from there. Whether the guest would dissolve or precipitate isn't tested.", "known_errors": "In our tests on 6 cases at interfaces, twice the area moved the lowest segregation energy by 0.04 eV on average (8% of the mean size, and at most 0.11 eV), and the change in the work of separation by 0.07 eV on average (8% of the mean size, and at most 0.18 eV). Harder searches on other potentials found a form over 0.05 eV lower, in the bulk or at the interface, in none of 20 random cases, and on the faces in 4 of 20. None of those tests had a compound wire or SiO2. In MoSi2 and WSi2 a defect's energy can converge slowly with the cell's size. So a weak binding's sign may differ at a lower coverage. ", "lab_check": "Too few measurements could be compared to pass or fail our segregation energies at interfaces. Against the only one, a loosely measured enthalpy at Al's interface with Al₂O₃, r²SCAN bound the guest too weakly, by 57% of the measured size.", "clean_interface": {"method": "r²SCAN", "surface_cells_of_wire_and_partner": [4, 9], "angle_between_their_shortest_lattice_vectors_deg": 0.2, "wire_strain_percent": 0, "partner_principal_strains_percent": [1.2, 0.4], "wire_thickness_A": 13.6, "partner_thickness_A": 9.6, "wire_atoms_in_a_full_layer": 12, "wire_atoms_added_at_the_interface": 0, "wires_outer_layers": [{"atoms": 12, "spacing_from_the_partners_first_layer_A": 2.34}], "pairs_across_the_interface": {"Si-N": {"shortest_A": 3.49}, "Si-Ti": {"shortest_A": 2.46, "within_3.25_A": {"pairs_per_nm2": 19.7, "mean_A": 2.66}}, "W-N": {"shortest_A": 3.62}, "W-Ti": {"shortest_A": 2.55, "within_3.86_A": {"pairs_per_nm2": 26.8, "mean_A": 3.32}}}, "work_of_separation_J_m2": 4.49, "work_of_parting_one_layer_within_the_wire_J_m2": 4.3, "found_by": "learned potentials' searches over translations and the number of the wire's formula units, with the lowest forms relaxed in r²SCAN. The orientation and termination were chosen, and the interface was kept sharp."}, "in_the_perfect_crystal": [{"form": "in place of Si", "r²SCAN": {"site_without_the_guest": {"neighbours": "9 Si at a mean 2.88 Å and 5 W at a mean 2.61 Å", "Voronoi_volume_A3": 13.4}, "guest_to_neighbours_A": {"W": [2.4, 2.78, 2.79, 2.79, 2.8], "Si": [2.63, 2.63, 2.63, 2.63, 2.82, 3.2, 3.2, 3.21, 3.21]}, "guest_Voronoi_volume_A3": 14.4, "largest_move_of_the_host_A": 0.12, "guest_Bader_charge_e": -0.72, "guest_Hirshfeld_moment_muB": 0.0}, "PBEsol": {"guest_Hirshfeld_moment_muB": 0.0}, "RPBE": {"guest_Hirshfeld_moment_muB": 0.0}}], "at_the_interface": [{"form": "in place of Si, 1.4 Å from the plane", "such_places_per_nm2": 1.41, "r²SCAN": {"site_without_the_guest": {"neighbours": "1 Ti at a mean 2.47 Å, 6 Si at a mean 2.73 Å and 4 W at a mean 2.57 Å", "Voronoi_volume_A3": 13.2}, "guest_off_that_site_A": 0.34, "guest_to_neighbours_A": {"Ti": [2.28], "W": [2.46, 2.71, 2.72, 2.89], "Si": [2.66, 2.66, 2.76, 2.78, 3.26, 3.27]}, "guest_Voronoi_volume_A3": 14.6, "largest_move_of_the_host_A": 0.15, "guest_Bader_charge_e": -0.82, "guest_Hirshfeld_moment_muB": 0.0, "segregation_energy_eV": -1.81}, "PBEsol": {"guest_Hirshfeld_moment_muB": 0.0}, "RPBE": {"guest_Hirshfeld_moment_muB": 0.0}}, {"form": "in place of Si, 1.4 Å from the plane (the tightest site)", "such_places_per_nm2": 1.41, "r²SCAN": {"site_without_the_guest": {"neighbours": "1 Ti at a mean 2.46 Å, 4 W at a mean 2.58 Å and 6 Si at a mean 2.71 Å", "Voronoi_volume_A3": 13.0}, "guest_off_that_site_A": 0.38, "guest_to_neighbours_A": {"Ti": [2.28], "W": [2.48, 2.72, 2.74, 2.9], "Si": [2.63, 2.64, 2.75, 2.77, 3.26, 3.27]}, "guest_Voronoi_volume_A3": 14.6, "largest_move_of_the_host_A": 0.19, "guest_Bader_charge_e": -0.81, "guest_Hirshfeld_moment_muB": 0.0, "segregation_energy_eV": -1.61}}, {"form": "in place of Si, 1.1 Å from the plane", "such_places_per_nm2": 2.82, "r²SCAN": {"site_without_the_guest": {"neighbours": "4 Si at a mean 2.63 Å, 4 W at a mean 2.64 Å and 3 Ti at a mean 2.90 Å", "Voronoi_volume_A3": 14.2}, "guest_off_that_site_A": 0.57, "guest_to_neighbours_A": {"Ti": [2.35, 2.48], "W": [2.58, 2.59, 2.99], "Si": [2.58, 2.77, 2.9, 3.13], "N": [3.03]}, "guest_Voronoi_volume_A3": 15.1, "largest_move_of_the_host_A": 0.16, "guest_Bader_charge_e": -0.84, "guest_Hirshfeld_moment_muB": 0.0, "segregation_energy_eV": -1.53}}, {"form": "in place of Si, 0.6 Å from the plane", "such_places_per_nm2": 2.82, "r²SCAN": {"site_without_the_guest": {"neighbours": "4 W at a mean 2.62 Å, 4 Si at a mean 2.64 Å, 2 Ti at a mean 2.71 Å and 3 N at a mean 3.94 Å", "Voronoi_volume_A3": 14.2}, "guest_off_that_site_A": 0.62, "guest_to_neighbours_A": {"Ti": [2.36, 2.49], "W": [2.53, 2.6, 3.06], "Si": [2.57, 2.78, 2.97, 3.15], "N": [3.11, 3.59, 3.66]}, "guest_Voronoi_volume_A3": 15.2, "largest_move_of_the_host_A": 0.17, "guest_Bader_charge_e": -0.85, "guest_Hirshfeld_moment_muB": 0.0, "segregation_energy_eV": -1.51}}, {"form": "in place of Si, 0.6 Å from the plane", "such_places_per_nm2": 1.41, "r²SCAN": {"site_without_the_guest": {"neighbours": "4 Si at a mean 2.66 Å, 4 W at a mean 2.63 Å, 3 Ti at a mean 2.89 Å and 3 N at a mean 3.89 Å", "Voronoi_volume_A3": 14.3}, "guest_off_that_site_A": 0.61, "guest_to_neighbours_A": {"Ti": [2.36, 2.51], "W": [2.56, 2.59, 3.01], "Si": [2.57, 2.84, 2.9, 3.07], "N": [3.02]}, "guest_Voronoi_volume_A3": 15.2, "largest_move_of_the_host_A": 0.2, "guest_Bader_charge_e": -0.84, "guest_Hirshfeld_moment_muB": 0.0, "segregation_energy_eV": -1.41}}, {"form": "in place of Si, 0.6 Å from the plane (the roomiest site)", "such_places_per_nm2": 1.41, "r²SCAN": {"site_without_the_guest": {"neighbours": "4 W at a mean 2.63 Å, 6 Si at a mean 2.85 Å, 3 Ti at a mean 2.92 Å and 3 N at a mean 3.95 Å", "Voronoi_volume_A3": 14.3}, "guest_off_that_site_A": 0.65, "guest_to_neighbours_A": {"Ti": [2.38, 2.51, 2.95], "W": [2.55, 2.57, 3.07], "Si": [2.56, 2.85, 2.95, 3.07], "N": [3.12, 3.54, 3.66]}, "guest_Voronoi_volume_A3": 15.3, "largest_move_of_the_host_A": 0.2, "guest_Bader_charge_e": -0.85, "guest_Hirshfeld_moment_muB": 0.0, "segregation_energy_eV": -1.4}}], "lowest_form": {"segregation_energy_eV": {"r²SCAN": -1.81, "PBEsol": -1.65, "RPBE": -1.56}, "agreement": "The methods agree on the sign. In r²SCAN, PBEsol and RPBE the interface binds the guest. They span 0.25 eV, or 14% of the largest."}, "cohesion": {"method": "The cell is parted between its two materials by 13 Å of vacuum, with a dipole correction, and relaxed. The change in the work of separation is the guest's energy on the faces less that in its lowest form at the interface (Rice and Wang's measure), so a positive one strengthens it and a negative one embrittles it. This is ideal brittle parting, with no plasticity, and it matters only as far as the guest gathers there. r²SCAN relaxed 3 of the potential's forms on the faces. The two materials stay joined at the cell's second interface.", "lab_check": "This sort missed its lab check, of the sign of a guest's effect on adhesion. With the guest in the lowest form that counted on either face, r²SCAN (in some cases r²SCAN+rVV10) had the right sign in 12 of 13 cases where it lowers a measured adhesion, and in 6 of 11 where it raises one (3 of 11 before we found values on oxides' faces unsound, and stopped counting them). With the guest kept on the wire's face those were 9 of 13 and 9 of 11. Most of the measurements are loose, and a bare face can be far more reactive than a real one.", "doubts": ["Some of these results are doubtful; see the notes after them."], "with_the_guest_on_the_face_of_the_wire": {"form": "2.4 Å beyond the outermost plane of the face of WSi2, with one Si site left empty 3.4 Å away", "r²SCAN": {"site_without_the_guest": {"neighbours": "4 Si at a mean 2.62 Å and 4 W at a mean 2.62 Å"}, "guest_off_that_site_A": 3.36, "guest_to_neighbours_A": {"W": [2.32]}, "largest_move_of_the_host_A": 0.21, "guest_Bader_charge_e": -0.57, "guest_Hirshfeld_moment_muB": 0.0, "change_in_work_function_eV": 0.58, "segregation_energy_eV": -5.59}, "PBEsol": {"guest_Hirshfeld_moment_muB": 0.0}, "RPBE": {"guest_Hirshfeld_moment_muB": 0.0}, "change_in_work_of_separation_eV_per_guest": {"r²SCAN": -3.78, "PBEsol": -3.03, "RPBE": -3.76}, "at_this_coverage": {"r²SCAN": {"J_m2": -0.85, "percent_of_the_clean_work": -19.0}}, "agreement": "The methods agree on the sign. In r²SCAN, PBEsol and RPBE it lowers the work of this parting, which isn't the easiest. They span 0.75 eV, or 20% of the largest."}, "with_the_guest_on_the_face_of_the_other_material": {"form": "1.8 Å beyond the outermost plane of the face of TiN, with one Si site left empty on the other face", "r²SCAN": {"site_without_the_guest": {"neighbours": "4 Si at a mean 2.62 Å and 4 W at a mean 2.62 Å"}, "guest_to_neighbours_A": {"Ti": [2.51, 2.51, 2.51], "N": [3.35, 3.36, 3.36]}, "largest_move_of_the_host_A": 0.07, "guest_Bader_charge_e": -0.81, "guest_Hirshfeld_moment_muB": 0.08, "change_in_work_function_eV": -0.11, "segregation_energy_eV": -6.83}, "PBEsol": {"guest_Hirshfeld_moment_muB": 0.06}, "RPBE": {"guest_Hirshfeld_moment_muB": 0.07}, "change_in_work_of_separation_eV_per_guest": {"r²SCAN": -5.02, "PBEsol": -4.33, "RPBE": -4.83}, "at_this_coverage": {"r²SCAN": {"J_m2": -1.13, "percent_of_the_clean_work": -25.3}}, "agreement": "The methods agree on the sign. In r²SCAN, PBEsol and RPBE it lowers the work of separation of the interface. They span 0.69 eV, or 14% of the largest."}, "notes_on_the_results": {"doubts": ["In r²SCAN, PBEsol and RPBE, on the faces, the cell without the guest is magnetic, and the guest can change its moments.", "The clean WSi2 parts more easily within itself, so this isn't where the joint would break, and its own atoms may also gain by staying on the other face."]}}, "structure": {"about": "The lowest form at the interface, relaxed in r²SCAN, in Å, from the guest outwards. The interface is normal to z.", "cell": [[9.029, 0.0, 0.0], [4.46, 7.851, 0.0], [1.113, 0.648, 23.214]], "atoms": "Cl 0.00 0.00 0.00; Ti -0.18 -0.11 2.27; W 2.12 1.23 -0.20; Si -0.13 2.65 -0.02; Si 2.24 -1.43 -0.03; W -2.40 1.24 -0.17; W -0.11 -2.71 -0.17; Si 1.00 0.58 -2.50; Si -2.40 -1.40 -0.10; W -1.31 -0.76 -2.46; Si -1.27 1.86 -2.36; Si 0.99 -2.03 -2.36; Ti 1.33 2.55 2.25; Ti 2.88 -0.11 2.25; N -0.16 1.65 3.38; N 1.36 -0.96 3.38; Ti -1.66 2.54 2.23; Ti 1.39 -2.70 2.23; Ti -3.17 -0.12 2.21; Ti -1.66 -2.70 2.21; N -1.66 -0.97 3.39; W 0.97 3.18 -2.37; W 3.25 -0.74 -2.37; Si -3.52 0.56 -2.38; Si -1.25 -3.35 -2.38; Si 2.18 3.77 0.00; Si 4.36 0.02 0.00; Si 3.22 1.87 -2.43; Si -0.16 -0.10 -4.69; Si -3.52 -2.05 -2.36; N 2.85 1.66 3.36; Ti 1.35 0.78 4.56; N -3.18 1.65 3.36; Ti -1.67 0.79 4.55; N -0.13 -3.58 3.36; Ti -0.14 -1.85 4.55; Si 4.35 2.53 -0.34; W 2.11 1.22 -4.67; Si -0.15 2.54 -4.64; Si 2.14 -1.39 -4.64; W -4.60 -2.68 -0.11; W -2.41 1.23 -4.67; W -0.11 -2.71 -4.66; Si -2.38 -1.39 -4.64; Ti 4.36 2.53 2.13; Ti -0.18 3.37 4.61; Ti 2.84 -1.83 4.61; N -0.15 -0.09 5.79; N -4.66 -0.95 3.42; N -3.12 -3.59 3.42; Ti -3.13 -1.83 4.62; Ti -4.65 -2.71 2.45; Ti 2.83 3.40 4.58; Ti 4.36 0.78 4.58; N 1.35 2.53 5.82; N 2.87 -0.08 5.82; N -1.69 2.53 5.83; N 1.36 -2.73 5.83; Si -4.66 -0.10 -4.66; Si -2.38 -4.01 -4.66; N -3.17 -0.08 5.82; N -1.63 -2.73 5.82; W 5.50 3.20 -2.41; Si 4.37 2.54 -4.66; Si 0.98 0.57 -6.93; Si -5.75 -3.35 -2.34; W -1.27 -0.74 -6.94; W -4.64 -2.70 -4.66; Ti -0.16 1.67 7.03; Ti 1.38 -0.97 7.03; Ti -1.67 -0.97 7.03; Si -1.29 1.87 -6.93; Si 0.99 -2.05 -6.93; Si 6.55 3.80 -0.01; W 0.97 3.19 -6.93; W 3.25 -0.74 -6.93; N 4.35 2.52 5.83; Si -3.52 0.57 -6.93; Si -1.24 -3.34 -6.93; Ti 2.84 1.65 7.07; Si 3.22 1.87 -6.93; N -6.16 -3.59 3.43; Ti -3.17 1.65 7.06; Ti -0.12 -3.58 7.06; N -4.64 -2.71 5.86; Si -3.51 -2.05 -6.92; Ti 5.85 3.40 4.58; N 1.36 0.79 8.21; N -1.68 0.79 8.22; N -0.14 -1.86 8.22; Ti -4.66 -0.97 7.12; Ti -3.14 -3.58 7.12; N -0.17 3.39 8.28; N 2.87 -1.83 8.28; N -3.14 -1.83 8.28; Ti -0.15 -0.09 9.18; Si -6.88 -4.01 -4.66; Si -0.15 -0.09 -9.25; W 5.48 3.19 -6.92; N 2.83 3.40 8.29; N 4.36 0.78 8.29; W 2.09 1.21 -9.17; Si -0.16 2.53 -9.21; Si 2.12 -1.39 -9.21; W -2.41 1.22 -9.20; Si -5.74 -3.35 -6.91; W -0.12 -2.70 -9.20; Si -2.38 -1.39 -9.25; Ti 1.32 2.50 9.43; Ti 2.83 -0.09 9.43; Ti -1.67 2.51 9.39; Ti 1.36 -2.70 9.39; Ti -3.13 -0.09 9.44; Ti -1.63 -2.68 9.44; Ti -6.14 -3.58 7.10; Si -4.65 -0.09 -9.21; Si -2.37 -4.01 -9.21; Si 4.38 2.54 -9.15; W -4.62 -2.69 -9.18; N 5.84 3.39 8.28; Ti 4.33 2.52 9.51; Ti -4.63 -2.70 9.48; W -1.27 -0.74 -11.48; Si 1.04 0.60 -11.56; Si -1.31 1.90 -11.54; Si 1.01 -2.09 -11.54; Si 3.25 1.89 -11.24; W 0.96 3.19 -11.42; W 3.25 -0.75 -11.42; Si -3.57 0.63 -11.57; Si -1.22 -3.42 -11.57; Si -6.90 -4.02 -9.15; Si -3.54 -2.07 -11.54; W 5.49 3.19 -11.40; Si -5.78 -3.37 -11.26"}, "run_times": ["relaxations with the learned potential PET-MAD, which propose the guest's sites, 3 runs (81 to 135 atoms): 55 to 218 s each on 16 vCPUs (AMD EPYC, Intel Xeon).", "r²SCAN relaxation, 12 runs (81 to 135 atoms): 36 to 1,246 s each on 8 vCPUs (AMD EPYC, Intel Xeon).", "r²SCAN single point, with a search for lower electronic states, in the DFT code, 4 runs (81 atoms): 214 to 464 s each on 8 vCPUs (AMD EPYC).", "PBEsol stresses of the perfect crystal, for its lattice, in the DFT code (3 atoms): 22 s on 16 vCPUs (AMD EPYC).", "PBEsol single point, with a search for lower electronic states, in the DFT code, 4 runs (81 atoms): 112 to 373 s each on 8 vCPUs (AMD EPYC, Intel Xeon).", "RPBE stresses of the perfect crystal, for its lattice, in the DFT code (3 atoms): 25 s on 16 vCPUs (AMD EPYC).", "RPBE single point, with a search for lower electronic states, in the DFT code, 4 runs (81 atoms): 104 to 252 s each on 8 vCPUs (AMD EPYC, Intel Xeon).", "r²SCAN single point, with a search for lower electronic states, in the DFT code, 7 runs (135 atoms): 399 to 1,400 s each on 16 vCPUs (AMD EPYC, Intel Xeon).", "PBEsol single point, with a search for lower electronic states, in the DFT code, 2 runs (135 atoms): 207 to 356 s each on 16 vCPUs (AMD EPYC).", "RPBE single point, with a search for lower electronic states, in the DFT code, 2 runs (135 atoms): 255 to 429 s each on 16 vCPUs (AMD EPYC, Intel Xeon).", "r²SCAN relaxation, 5 runs (135 atoms): 749 to 2,493 s each on 16 vCPUs (AMD EPYC, Intel Xeon).", "r²SCAN single point, with a search for lower electronic states, in the DFT code (135 atoms): 134 s on one H200.", "r²SCAN single point, with a search for lower electronic states, in the DFT code, in which at least one calculation stopped for want of memory, 2 runs: 123 to 156 s each on 16 vCPUs (AMD EPYC 9R45).", "r²SCAN single point, with a search for lower electronic states, in the DFT code, 2 runs (135 atoms): 2,044 to 3,237 s each on 32 vCPUs (AMD EPYC 9755, Intel Xeon).", "PBEsol single point, with a search for lower electronic states, in the DFT code, 4 runs (135 to 432 atoms): 23 to 76 s each on one H100.", "PBEsol single point, with a search for lower electronic states, in the DFT code (135 atoms): 50 s on one H200.", "RPBE single point, with a search for lower electronic states, in the DFT code, 4 runs (135 to 432 atoms): 29 to 65 s each on one H100.", "RPBE single point, with a search for lower electronic states, in the DFT code (135 atoms): 58 s on one H200.", "r²SCAN relaxation (432 atoms): 26 s on one H100.", "r²SCAN single point, with a search for lower electronic states, in the DFT code, 2 runs (432 atoms): 44 to 55 s each on one H100."]}